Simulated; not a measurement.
{"formula": "Sr2ZnBiSb", "space_group": "Cmc2_1", "property": "relaxed structure and formation energy", "method": {"name": "r²SCAN+rVV10", "program": "our DFT code", "known_error": "On compounds with a large volume per atom in our tests, it missed measured formation enthalpies by 0.06 eV per atom and volumes by 1.7% on average. Its competing phases and elements may have used one too. Put on one zero, their energies agreed within 0.13 meV per atom in nine of ten, but about one magnetic run in fifty ended in another state."}, "notes": ["A learned potential took the relaxation's first steps, and DFT finished it. No distortion of lower symmetry was looked for, except any that an order of spins or orbitals brings, so the crystal may be unstable against one.", "The values with spin–orbit coupling rest on a further run, with no atom moved. All the others leave it out. In our tests on six compounds, our DFT code and VASP differed by 0.01 eV per atom on average in the coupling's effect on the formation energy.", "The hull is built from a list of measured and predicted phases of these elements, in the same method. Most of those were relaxed by a learned potential and then loosely by DFT, which in a few left the potential's cell as it was.", "Without spin–orbit coupling, which lowers free atoms of Tl, Pb, Bi and Po, the cohesive energy is too high.", "A label such as Sr1 counts that element's sites, in the structure's order.", "Our list of phases has no other structure of this formula, so none was compared.", "Its two gaps alone don't show whether spin–orbit coupling has inverted the bands.", "Without spin–orbit coupling, the gap in r²SCAN+rVV10 of a compound of Pb, Bi or Po can be far wider than the real one, as it is in PbTe and Bi₂Te₃.", "With spin–orbit coupling a gap in r²SCAN+rVV10 is usually too narrow, unless the bands are inverted, so it needn't be nearer the real one than the gap without."], "caution": "Some of these results are doubtful; see the notes after them.", "values": {"formation_energy_eV_per_atom": -0.918, "energy_above_hull_meV_per_atom": 21, "cohesive_energy_eV_per_atom": 3.1, "band_gap_eV": 0.5, "gap_is_direct": true, "least_direct_gap_eV": 0.5, "density_g_per_cm3": 5.87, "volume_Å3_per_atom": 32.35, "magnetic_order": "none", "formation_energy_with_spin_orbit_eV_per_atom": -0.908, "band_gap_with_spin_orbit_eV": 0.16, "least_direct_gap_with_spin_orbit_eV": 0.16, "dimensions_of_bonding": 3, "is_polar": true, "nearest_neighbours_Å": {"Zn–Bi": 2.82, "Zn–Sb": 2.84, "Sr–Bi": 3.26}, "neighbours": {"Sr1": "1 Bi at 3.26 Å, 4 Zn (2 at 3.27 and 2 at 3.76 Å), 4 Sb (2 at 3.27 and 2 at 3.32 Å) and 3 Sr (2 at 3.94 and 1 at 3.97 Å) [1 more Bi at 3.82 Å]", "Sr2": "3 Bi (2 at 3.35 and 1 at 3.42 Å), 2 Sb at 3.40 Å, 1 Zn at 3.90 Å and 1 Sr at 3.97 Å", "Zn": "2 Bi at 2.82 Å, 2 Sb at 2.84 and 2.91 Å and 5 Sr (2 at 3.27, 2 at 3.76 and 1 at 3.90 Å)", "Bi": "2 Zn at 2.82 Å (113° apart) and 4 Sr (1 at 3.26, 2 at 3.35 and 1 at 3.42 Å) [1 more Sr at 3.82 Å]", "Sb": "2 Zn at 2.84 and 2.91 Å (119° apart) and 6 Sr (2 at 3.27, 2 at 3.32 and 2 at 3.40 Å)"}, "lowest_mixture_of_other_formulas": [{"formula": "Sr2ZnBi2", "space_group": "Ibam", "share_of_atoms": 0.5, "formation_energy_eV_per_atom": -0.861, "structure_is_by_analogy": true}, {"formula": "Sr2ZnSb2", "space_group": "Ibam", "share_of_atoms": 0.5, "formation_energy_eV_per_atom": -1.017, "structure_is_by_analogy": true}], "energy_above_that_mixture_meV_per_atom": 21}, "structure": {"cell": {"a": 4.716, "b": 17.783, "c": 7.715}, "sites": [["Sr", "4a", 0, 0.0222, 0], ["Sr", "4a", 0, 0.2033, 0.3019], ["Zn", "4a", 0, 0.4126, 0.151], ["Bi", "4a", 0, 0.1661, 0.7372], ["Sb", "4a", 0, 0.4344, 0.7861]], "relaxed_in": "r²SCAN+rVV10", "before_relaxation": {"source": "a calculated one from the Open Quantum Materials Database", "space_group": "Cmc2_1", "cell": {"a": 4.736, "b": 17.934, "c": 7.863}, "sites": [["Sr", "4a", 0, 0.0232, 0], ["Sr", "4a", 0, 0.2026, 0.3112], ["Zn", "4a", 0, 0.4131, 0.1508], ["Bi", "4a", 0, 0.1662, 0.7382], ["Sb", "4a", 0, 0.4342, 0.7863]]}}, "notes_on_the_results": {"notes": ["With a gap as narrow as this crystal's, r²SCAN+rVV10 can put the wrong valley lowest, as it does in Ge.", "The formation energy is relative to fcc Sr (ferromagnetic in r²SCAN+rVV10, unlike the real metal; the moments lower it by about 8 meV per atom), hcp Zn, rhombohedral Bi and rhombohedral Sb.", "No moments survive from a start with parallel spins.", "The band gap is direct, at Γ."]}, "run_times": {"relaxation_and_ground_state": ["The learned potential PET-MAD, first guess at the structure, which DFT may not use (10 atoms): 11 s on 4 vCPUs (Intel Xeon).", "Our DFT code, r²SCAN+rVV10 single point, 4 runs (10 atoms): from 14 s (48 k-points) to 35 s (192 k-points) on 4 vCPUs (AMD EPYC), summing to 1.7 min.", "Our DFT code, r²SCAN+rVV10 relaxation (10 atoms, 60 k-points, 5 steps): 12 s on 16 vCPUs (AMD EPYC).", "Our DFT code, r²SCAN+rVV10 single point with band energies (10 atoms, 80 k-points, bands at 102 k-points): 22 s on 16 vCPUs (AMD EPYC).", "Our DFT code, r²SCAN+rVV10 single point with band energies (10 atoms, 80 k-points, bands at 16 k-points): 27 s on 4 vCPUs (AMD EPYC).", "Our DFT code, r²SCAN+rVV10+SOC single point with band energies, 2 runs (10 atoms, 48 k-points): 19 s (with a search for the band edges over many further k-points) and 22 s (bands at 10 k-points) on 16 vCPUs (AMD EPYC).", "Together these used 29 vCPU-minutes."]}}